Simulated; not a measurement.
{"material": "CuGa₂ on In₂AsP(110)", "family": "metallic compounds on III–V and II–VI semiconductors", "design": {"semiconductor": "In2AsP", "face": "(110)", "contact": "CuGa2"}, "name": "CuGa₂ on In₂AsP(110)", "semiconductor": "In2AsP", "semiconductor_face": "(110)", "contact": "CuGa2", "contact_structure": "relaxed from COD 1524302", "contact_space_group": "P4/mmm", "spin": "none, so any magnetic order is left out", "terminating_element": null, "segregated_element": null, "method": "Periodic cells of alternating semiconductor and contact, each with two interfaces and its own orientation of the contact, which takes the strain. The learned potential PET-MAD chose each cell's endings and arrangement. Our DFT code then relaxed all but the semiconductor's middle in r²SCAN (PAW, 480 eV). A barrier joins r²SCAN's Fermi level to the bulk's HSE06 band edges through the electrostatic potential in that middle, with spin–orbit coupling in the valence edge. It and the interface energy are means of the cell's two interfaces. The interface energy is against the bulk semiconductor and the strained contact, whose strain energy is the learned potential's, at the chemical potentials given, which are in the middle of any range that is left free, and against the pure element for any added atoms. That with no reservoir has each cell at the potentials that favour it least, of those that the two crystals allow with the difference between the two mixed elements held as given. A relaxation has settled once its forces are under 0.12 eV/Å and the next step promises under 0.03 eV, or once they are under 0.35 eV/Å and two steps have gained under 0.03 eV.", "check_against_measurements": {"summary": "This method failed its comparison with measurements on such contacts. Against 47 published barriers of cleanly laid contacts on III–V crystals, nearly all pure metals and two on an antimony-covered face, it was 0.30 eV off (root mean square), and 0.19 eV too low on average. The difference between two contacts on one crystal was 0.22 eV off, which is worse than the 0.17 eV of predicting none, though the difference between two semiconductors under one metal did beat that. These compounds, the ordered alloys and interface energies are unchecked. So these values are this method's, and aren't known to be a real contact's.", "properties": {}}, "notes": ["arsenic's chemical potential is against its layers as r²SCAN relaxed them, which lie much further apart than in grey arsenic", "every interface is clean and at 0 K; the search lets the outer 3 to 4 Å of each crystal mix, which for a reactive metal can take up most or all of the contact, as that may be only 11 Å thick", "the search is short and can miss the lowest arrangement, and the barriers have no image lowering or band bending", "the k-mesh is shifted to leave out the zone's centre, so states at a band's very edge aren't sampled; a negative barrier means that the Fermi level lies in the band, and its size is rough", "VASP supplied the band edges' small steps from the k-mesh to the true extrema, and the spin–orbit shift", "the two mixed elements' chemical potentials differ as the energies of formation of InAs and InP do, or as nearly as the contact allows", "In₂AsP is an ordered crystal, which stands for the alloy with equal parts"], "caution": "Some of these results are doubtful; see the notes after them.", "electron_barrier_eV": 0.03, "hole_barrier_eV": 0.72, "hse06_band_gap_eV": 0.75, "interface_energy_J_per_m2": 0.61, "interface_energy_with_no_reservoir_J_per_m2": 0.73, "values_are": "means over the cells", "cells_without_a_result": 0, "barrier_standard_error_eV": 0.07, "barrier_standard_error_is": "from the 0.14 eV by which such a contact's cells usually scatter", "chemical_potentials_against_the_elements_eV": {"In": -0.37, "As": -0.39, "P": -0.37, "Cu": -0.12, "Ga": -0.06}, "cells": [{"contact_face": "(001)", "contact_strains_percent": [1.2, -4.7], "area_angstrom2": 76.5, "formula": "As21Cu20Ga51In37P20", "electron_barrier_eV": 0.08, "hole_barrier_eV": 0.68, "interface_energy_J_per_m2": 0.58, "rough_electron_barriers_at_the_semiconductors_upper_and_lower_faces_from_the_field_in_its_middle_eV": [0.0, 0.15], "k_mesh": [4, 2, 1], "largest_force_eV_per_angstrom": 0.047, "relaxation_settled": true, "thickest_mixed_layer_angstrom": 2.0, "contact_atoms": 71, "contact_atoms_over_3.6_angstrom_from_the_semiconductors": 57, "structure_from_the_learned_potential": {"lattice_angstrom": [[0.0, 6.001, 0.0], [-12.744, 0.0, 0.0], [0.968, -2.558, 42.812]], "species": ["Ga", "Ga", "Ga", "Ga", "Ga", "Ga", "Ga", "Ga", "Ga", "Ga", "Ga", "Ga", "Ga", "Ga", "P", "In", "As", "As", "As", "Ga", "In", "P", "In", "P", "In", "In", "P", "As", "As", "In", "As", "In", "In", "P", "P", "In", "In", "In", "P", "As", "As", "As", "In", "In", "In", "In", "P", "In", "P", "In", "P", "As", "As", "As", "In", "In", "In", "In", "P", "In", "P", "In", "P", "As", "As", "As", "In", "In", "In", "In", "P", "In", "P", "In", "P", "In", "In", "In", "As", "As", "As", "In", "P", "In", "P", "In", "P", "Ga", "As", "In", "As", "In", "As", "P", "Ga", "Ga", "Ga", "Ga", "Ga", "Ga", "Ga", "Ga", "Ga", "Ga", "Ga", "Ga", "Ga", "Ga", "Ga", "Cu", "Cu", "Cu", "Cu", "Cu", "Cu", "Cu", "Cu", "Cu", "Cu", "Ga", "Ga", "Ga", "Ga", "Ga", "Ga", "Ga", "Ga", "Ga", "Ga", "Ga", "Ga", "Ga", "Ga", "Ga", "Ga", "Ga", "Ga", "Ga", "Ga", "Cu", "Cu", "Cu", "Cu", "Cu", "Cu", "Cu", "Cu", "Cu", "Cu"], "cartesian_positions_angstrom": [[-0.986, 5.002, -17.808], [-2.192, 1.567, -17.801], [-12.361, 2.71, -17.801], [-4.914, 0.392, -17.702], [-3.54, 3.952, -17.7], [-9.896, 3.876, -17.683], [-8.698, 1.494, -17.669], [-11.179, 0.172, -17.71], [-7.317, 5.073, -17.608], [-6.099, 2.753, -17.428], [-10.675, 1.977, -15.889], [-3.744, 5.534, -15.687], [-0.027, 5.817, -15.63], [-7.679, 0.441, -15.46], [-1.989, 1.15, -15.5], [-6.63, 2.702, -14.088], [-8.561, 4.565, -13.902], [-4.388, 4.291, -13.754], [-12.624, 4.399, -13.682], [-10.55, 3.041, -13.658], [-2.13, 2.93, -13.637], [-10.556, 1.598, -11.745], [-8.466, 0.029, -11.706], [-6.376, 1.516, -11.734], [-4.31, 6.001, -11.688], [-12.676, 0.107, -11.652], [-2.134, 1.42, -11.595], [-8.48, 4.518, -9.563], [0.023, 4.511, -9.559], [-6.374, 2.937, -9.581], [-4.25, 4.485, -9.548], [-10.594, 2.972, -9.55], [-2.116, 2.958, -9.524], [-10.613, 1.503, -7.443], [-6.37, 1.506, -7.442], [-8.488, 0.053, -7.426], [-4.252, 0.051, -7.428], [0.008, 0.051, -7.423], [-2.118, 1.495, -7.421], [-8.496, 4.501, -5.309], [-4.248, 4.501, -5.309], [-12.744, 4.501, -5.309], [-10.62, 2.953, -5.309], [-6.372, 2.953, -5.309], [-2.124, 2.953, -5.309], [-8.496, 0.047, -3.186], [-10.62, 1.5, -3.186], [-4.248, 0.047, -3.186], [-6.372, 1.5, -3.186], [-12.744, 0.047, -3.186], [-2.124, 1.5, -3.186], [-8.496, 4.501, -1.062], [-4.248, 4.501, -1.062], [-12.744, 4.501, -1.062], [-10.62, 2.953, -1.062], [-6.372, 2.953, -1.062], [-2.124, 2.953, -1.062], [-8.496, 0.047, 1.062], [-10.62, 1.5, 1.062], [-4.248, 0.047, 1.062], [-6.372, 1.5, 1.062], [-12.744, 0.047, 1.062], [-2.124, 1.5, 1.062], [-8.496, 4.501, 3.186], [-4.248, 4.501, 3.186], [-12.744, 4.501, 3.186], [-10.62, 2.953, 3.186], [-6.372, 2.953, 3.186], [-2.124, 2.953, 3.186], [-8.496, 0.047, 5.309], [-10.62, 1.5, 5.309], [-4.248, 0.047, 5.309], [-6.372, 1.5, 5.309], [-12.744, 0.047, 5.309], [-2.124, 1.5, 5.309], [-2.128, 2.96, 7.41], [-6.384, 2.966, 7.409], [-10.612, 2.942, 7.428], [-4.256, 4.504, 7.437], [-12.737, 4.488, 7.447], [-8.501, 4.513, 7.452], [-4.278, 0.084, 9.532], [-2.127, 1.48, 9.524], [-0.013, 0.032, 9.565], [-10.616, 1.463, 9.557], [-8.465, 0.044, 9.588], [-6.382, 1.565, 9.581], [-6.349, 2.895, 11.55], [-4.391, 4.391, 11.562], [-2.205, 2.914, 11.638], [-8.399, 4.343, 11.642], [-10.622, 2.871, 11.687], [-0.024, 4.453, 11.702], [-2.293, 1.124, 13.541], [-7.854, 5.646, 13.593], [-6.314, 1.521, 13.596], [-4.154, 5.592, 13.638], [-0.334, 5.772, 13.703], [-10.951, 1.79, 14.042], [-3.82, 3.899, 15.667], [-8.906, 1.293, 15.664], [-10.232, 3.687, 15.831], [-11.474, 0.02, 15.85], [-6.372, 2.622, 15.826], [-12.677, 2.559, 15.903], [-2.479, 1.489, 15.865], [-1.259, 4.888, 15.874], [-5.173, 0.261, 15.885], [-7.722, 4.836, 15.9], [-0.62, 0.752, 17.546], [-12.102, 4.327, 17.637], [-10.848, 1.885, 17.65], [-3.168, 5.651, 17.512], [-1.905, 3.195, 17.578], [-7.068, 0.721, 17.529], [-5.682, 4.405, 17.509], [-4.388, 2.076, 17.464], [-9.552, 5.55, 17.558], [-8.346, 3.032, 17.528], [-12.766, 2.526, 19.246], [-11.468, 0.113, 19.261], [-10.172, 3.726, 19.19], [-2.565, 1.403, 19.248], [-1.286, 4.994, 19.207], [-6.354, 2.551, 19.161], [-5.084, 0.222, 19.237], [-3.822, 3.83, 19.207], [-8.911, 1.299, 19.256], [-7.619, 4.894, 19.173], [-12.728, 2.548, 21.722], [-11.445, 0.106, 21.724], [-10.147, 3.704, 21.66], [-2.561, 1.375, 21.747], [-1.265, 4.95, 21.678], [-6.329, 2.541, 21.712], [-5.094, 0.156, 21.78], [-3.826, 3.794, 21.731], [-8.846, 1.328, 21.733], [-7.602, 4.928, 21.684], [-0.625, 0.732, 23.325], [-12.063, 4.318, 23.376], [-10.782, 1.927, 23.286], [-3.166, 5.587, 23.445], [-1.914, 3.2, 23.374], [-7.012, 0.735, 23.44], [-5.78, 4.373, 23.441], [-4.46, 1.982, 23.414], [-9.532, 5.483, 23.286], [-8.236, 3.135, 23.393]]}, "structure_relaxed_in_r2scan": {"lattice_angstrom": [[0.0, 6.001, 0.0], [-12.744, 0.0, 0.0], [0.952, -2.588, 42.849]], "species": ["Ga", "Ga", "Ga", "Ga", "Ga", "Ga", "Ga", "Ga", "Ga", "Ga", "Ga", "Ga", "Ga", "Ga", "P", "In", "As", "As", "As", "Ga", "In", "P", "In", "P", "In", "In", "P", "As", "As", "In", "As", "In", "In", "P", "P", "In", "In", "In", "P", "As", "As", "As", "In", "In", "In", "In", "P", "In", "P", "In", "P", "As", "As", "As", "In", "In", "In", "In", "P", "In", "P", "In", "P", "As", "As", "As", "In", "In", "In", "In", "P", "In", "P", "In", "P", "In", "In", "In", "As", "As", "As", "In", "P", "In", "P", "In", "P", "Ga", "As", "In", "As", "In", "As", "P", "Ga", "Ga", "Ga", "Ga", "Ga", "Ga", "Ga", "Ga", "Ga", "Ga", "Ga", "Ga", "Ga", "Ga", "Ga", "Cu", "Cu", "Cu", "Cu", "Cu", "Cu", "Cu", "Cu", "Cu", "Cu", "Ga", "Ga", "Ga", "Ga", "Ga", "Ga", "Ga", "Ga", "Ga", "Ga", "Ga", "Ga", "Ga", "Ga", "Ga", "Ga", "Ga", "Ga", "Ga", "Ga", "Cu", "Cu", "Cu", "Cu", "Cu", "Cu", "Cu", "Cu", "Cu", "Cu"], "cartesian_positions_angstrom": [[-1.0, 4.995, -17.865], [-2.204, 1.608, -17.825], [-12.351, 2.758, -17.787], [-4.936, 0.388, -17.735], [-3.541, 3.954, -17.724], [-9.868, 3.943, -17.672], [-8.653, 1.536, -17.691], [-11.186, 0.192, -17.709], [-7.294, 5.057, -17.632], [-6.041, 2.786, -17.474], [-10.614, 2.033, -15.931], [-3.738, 5.524, -15.707], [-0.084, 5.754, -15.654], [-7.692, 0.41, -15.453], [-2.006, 1.158, -15.519], [-6.654, 2.657, -14.068], [-8.579, 4.558, -13.909], [-4.414, 4.291, -13.761], [-12.639, 4.388, -13.668], [-10.573, 3.003, -13.664], [-2.146, 2.942, -13.644], [-10.564, 1.587, -11.728], [-8.468, 0.02, -11.708], [-6.38, 1.514, -11.706], [-4.313, 5.993, -11.698], [-12.682, 0.1, -11.659], [-2.141, 1.42, -11.6], [-8.489, 4.51, -9.555], [0.014, 4.505, -9.556], [-6.377, 2.939, -9.571], [-4.254, 4.485, -9.545], [-10.601, 2.964, -9.549], [-2.123, 2.95, -9.532], [-10.616, 1.498, -7.433], [-6.371, 1.502, -7.432], [-8.49, 0.049, -7.432], [-4.25, 0.049, -7.435], [0.006, 0.045, -7.431], [-2.119, 1.494, -7.416], [-8.496, 4.501, -5.309], [-4.248, 4.501, -5.309], [-12.744, 4.501, -5.309], [-10.62, 2.953, -5.309], [-6.372, 2.953, -5.309], [-2.124, 2.953, -5.309], [-8.496, 0.047, -3.186], [-10.62, 1.5, -3.186], [-4.248, 0.047, -3.186], [-6.372, 1.5, -3.186], [-12.744, 0.047, -3.186], [-2.124, 1.5, -3.186], [-8.496, 4.501, -1.062], [-4.248, 4.501, -1.062], [-12.744, 4.501, -1.062], [-10.62, 2.953, -1.062], [-6.372, 2.953, -1.062], [-2.124, 2.953, -1.062], [-8.496, 0.047, 1.062], [-10.62, 1.5, 1.062], [-4.248, 0.047, 1.062], [-6.372, 1.5, 1.062], [-12.744, 0.047, 1.062], [-2.124, 1.5, 1.062], [-8.496, 4.501, 3.186], [-4.248, 4.501, 3.186], [-12.744, 4.501, 3.186], [-10.62, 2.953, 3.186], [-6.372, 2.953, 3.186], [-2.124, 2.953, 3.186], [-8.496, 0.047, 5.309], [-10.62, 1.5, 5.309], [-4.248, 0.047, 5.309], [-6.372, 1.5, 5.309], [-12.744, 0.047, 5.309], [-2.124, 1.5, 5.309], [-2.126, 2.968, 7.415], [-6.385, 2.968, 7.414], [-10.608, 2.942, 7.436], [-4.256, 4.509, 7.43], [-12.734, 4.492, 7.437], [-8.499, 4.517, 7.447], [-4.269, 0.098, 9.527], [-2.12, 1.493, 9.518], [-0.012, 0.029, 9.569], [-10.611, 1.452, 9.538], [-8.457, 0.025, 9.609], [-6.381, 1.568, 9.568], [-6.326, 2.898, 11.543], [-4.386, 4.414, 11.548], [-2.197, 2.93, 11.642], [-8.397, 4.338, 11.663], [-10.611, 2.836, 11.684], [-0.004, 4.444, 11.69], [-2.276, 1.134, 13.544], [-7.894, 5.704, 13.607], [-6.262, 1.531, 13.58], [-4.145, 5.619, 13.626], [-0.354, 5.74, 13.708], [-10.908, 1.811, 14.074], [-3.796, 3.901, 15.651], [-8.904, 1.299, 15.728], [-10.214, 3.724, 15.788], [-11.484, 0.005, 15.864], [-6.361, 2.645, 15.818], [-12.658, 2.589, 15.901], [-2.48, 1.505, 15.871], [-1.252, 4.858, 15.895], [-5.173, 0.246, 15.907], [-7.729, 4.827, 15.912], [-0.625, 0.751, 17.532], [-12.109, 4.309, 17.664], [-10.822, 1.888, 17.641], [-3.164, 5.639, 17.516], [-1.902, 3.185, 17.632], [-7.082, 0.732, 17.523], [-5.673, 4.394, 17.524], [-4.383, 2.092, 17.47], [-9.542, 5.533, 17.6], [-8.368, 3.052, 17.549], [-12.732, 2.485, 19.265], [-11.447, 0.111, 19.249], [-10.202, 3.72, 19.223], [-2.568, 1.378, 19.234], [-1.256, 5.005, 19.223], [-6.372, 2.552, 19.154], [-5.098, 0.23, 19.216], [-3.827, 3.833, 19.222], [-8.897, 1.311, 19.264], [-7.616, 4.903, 19.167], [-12.737, 2.548, 21.741], [-11.447, 0.092, 21.739], [-10.136, 3.726, 21.728], [-2.582, 1.374, 21.745], [-1.274, 4.924, 21.714], [-6.336, 2.561, 21.708], [-5.112, 0.158, 21.769], [-3.85, 3.782, 21.734], [-8.86, 1.35, 21.747], [-7.617, 4.94, 21.681], [-0.649, 0.714, 23.308], [-12.08, 4.312, 23.409], [-10.78, 1.914, 23.296], [-3.193, 5.565, 23.42], [-1.946, 3.188, 23.39], [-7.024, 0.749, 23.419], [-5.8, 4.388, 23.44], [-4.475, 1.961, 23.408], [-9.506, 5.506, 23.338], [-8.199, 3.148, 23.396]]}}, {"contact_face": "(100)", "contact_strains_percent": [4.5, 0.6], "area_angstrom2": 51.0, "formula": "As12Cu15Ga33In23P12", "electron_barrier_eV": 0.09, "hole_barrier_eV": 0.66, "interface_energy_J_per_m2": 0.6, "k_mesh": [4, 4, 1], "largest_force_eV_per_angstrom": 0.068, "relaxation_settled": true, "thickest_mixed_layer_angstrom": 0.3, "contact_atoms": 48, "contact_atoms_over_3.6_angstrom_from_the_semiconductors": 36, "structure_from_the_learned_potential": {"lattice_angstrom": [[0.0, 6.001, 0.0], [-8.496, 0.0, 0.0], [-2.859, -1.311, 40.315]], "species": ["Ga", "Ga", "Ga", "Ga", "Ga", "Ga", "Cu", "Cu", "Cu", "Ga", "Ga", "In", "Ga", "P", "P", "As", "As", "In", "In", "In", "In", "P", "P", "As", "As", "In", "In", "In", "P", "In", "P", "As", "As", "In", "In", "In", "P", "In", "P", "As", "As", "In", "In", "In", "P", "In", "P", "In", "In", "As", "As", "P", "P", "In", "In", "As", "In", "In", "As", "Ga", "Ga", "Ga", "Ga", "Ga", "Ga", "Cu", "Cu", "Cu", "Ga", "Ga", "Ga", "Ga", "Ga", "Ga", "Cu", "Cu", "Cu", "Ga", "Ga", "Ga", "Ga", "Ga", "Ga", "Cu", "Cu", "Cu", "Ga", "Ga", "Ga", "Ga", "Ga", "Ga", "Cu", "Cu", "Cu"], "cartesian_positions_angstrom": [[-2.802, 2.978, -15.454], [-5.651, 2.976, -15.45], [-8.475, 2.973, -15.256], [-8.477, 0.478, -15.237], [-5.63, 0.432, -15.131], [-2.831, 0.429, -15.123], [-1.305, 4.721, -14.092], [-7.144, 4.725, -14.094], [-4.24, 4.708, -13.859], [-5.826, 3.143, -12.865], [-2.649, 3.141, -12.874], [0.016, 5.882, -12.0], [-4.23, 5.94, -11.697], [-2.231, 1.341, -11.509], [-6.23, 1.338, -11.505], [0.009, 4.504, -9.677], [-4.234, 4.543, -9.619], [-6.353, 2.958, -9.477], [-2.123, 2.956, -9.479], [0.006, 0.012, -7.48], [-4.245, 0.048, -7.442], [-6.374, 1.483, -7.401], [-2.11, 1.479, -7.402], [-4.248, 4.501, -5.309], [-8.496, 4.501, -5.309], [-6.372, 2.953, -5.309], [-2.124, 2.953, -5.309], [-4.248, 0.047, -3.186], [-6.372, 1.5, -3.186], [-8.496, 0.047, -3.186], [-2.124, 1.5, -3.186], [-4.248, 4.501, -1.062], [-8.496, 4.501, -1.062], [-6.372, 2.953, -1.062], [-2.124, 2.953, -1.062], [-4.248, 0.047, 1.062], [-6.372, 1.5, 1.062], [-8.496, 0.047, 1.062], [-2.124, 1.5, 1.062], [-4.248, 4.501, 3.186], [-8.496, 4.501, 3.186], [-6.372, 2.953, 3.186], [-2.124, 2.953, 3.186], [-4.248, 0.047, 5.309], [-6.372, 1.5, 5.309], [-8.496, 0.047, 5.309], [-2.124, 1.5, 5.309], [-6.369, 2.973, 7.403], [-2.137, 2.973, 7.403], [-0.004, 4.506, 7.444], [-4.252, 4.519, 7.476], [-2.15, 1.496, 9.509], [-6.366, 1.497, 9.51], [-0.011, 0.084, 9.553], [-4.26, 0.053, 9.624], [-0.011, 4.426, 11.602], [-2.154, 2.86, 11.663], [-6.368, 2.859, 11.667], [-4.26, 4.616, 11.86], [-0.011, 5.272, 13.909], [-2.878, 1.805, 14.019], [-5.621, 1.8, 14.018], [-5.666, 5.247, 14.085], [-2.853, 5.252, 14.078], [-8.499, 1.826, 14.088], [-1.412, 3.548, 15.378], [-7.096, 3.548, 15.381], [-4.25, 3.54, 15.46], [-2.808, 1.768, 16.718], [-5.7, 1.771, 16.71], [-8.504, 5.243, 16.746], [-8.502, 1.805, 16.808], [-5.662, 5.212, 16.869], [-2.844, 5.21, 16.86], [-4.254, 3.428, 18.149], [-7.092, 3.48, 18.146], [-1.417, 3.476, 18.148], [-2.835, 1.706, 19.498], [-5.675, 1.704, 19.475], [-8.503, 1.722, 19.505], [-2.84, 5.144, 19.572], [-5.673, 5.144, 19.59], [-8.503, 5.162, 19.563], [-4.257, 3.413, 20.893], [-7.088, 3.427, 20.903], [-1.418, 3.423, 20.901], [-2.842, 1.691, 22.254], [-5.67, 1.695, 22.21], [-8.501, 1.692, 22.212], [-2.84, 5.146, 22.28], [-5.682, 5.136, 22.338], [-8.499, 5.134, 22.34], [-4.229, 3.435, 23.612], [-7.085, 3.443, 23.689], [-1.453, 3.43, 23.611]]}, "structure_relaxed_in_r2scan": {"lattice_angstrom": [[0.0, 6.001, 0.0], [-8.496, 0.0, 0.0], [-2.878, -1.295, 40.448]], "species": ["Ga", "Ga", "Ga", "Ga", "Ga", "Ga", "Cu", "Cu", "Cu", "Ga", "Ga", "In", "Ga", "P", "P", "As", "As", "In", "In", "In", "In", "P", "P", "As", "As", "In", "In", "In", "P", "In", "P", "As", "As", "In", "In", "In", "P", "In", "P", "As", "As", "In", "In", "In", "P", "In", "P", "In", "In", "As", "As", "P", "P", "In", "In", "As", "In", "In", "As", "Ga", "Ga", "Ga", "Ga", "Ga", "Ga", "Cu", "Cu", "Cu", "Ga", "Ga", "Ga", "Ga", "Ga", "Ga", "Cu", "Cu", "Cu", "Ga", "Ga", "Ga", "Ga", "Ga", "Ga", "Cu", "Cu", "Cu", "Ga", "Ga", "Ga", "Ga", "Ga", "Ga", "Cu", "Cu", "Cu"], "cartesian_positions_angstrom": [[-2.802, 2.974, -15.44], [-5.621, 2.974, -15.467], [-8.461, 2.949, -15.278], [-8.467, 0.461, -15.283], [-5.62, 0.404, -15.14], [-2.823, 0.406, -15.09], [-1.277, 4.696, -14.129], [-7.15, 4.705, -14.147], [-4.245, 4.722, -13.841], [-5.8, 3.148, -12.875], [-2.676, 3.193, -12.842], [-0.011, 5.887, -12.021], [-4.237, 5.932, -11.672], [-2.249, 1.356, -11.514], [-6.247, 1.335, -11.518], [0.005, 4.501, -9.676], [-4.245, 4.545, -9.59], [-6.357, 2.944, -9.482], [-2.131, 2.95, -9.472], [0.005, 0.003, -7.49], [-4.246, 0.048, -7.442], [-6.378, 1.478, -7.393], [-2.111, 1.475, -7.39], [-4.248, 4.501, -5.309], [-8.496, 4.501, -5.309], [-6.372, 2.953, -5.309], [-2.124, 2.953, -5.309], [-4.248, 0.047, -3.186], [-6.372, 1.5, -3.186], [-8.496, 0.047, -3.186], [-2.124, 1.5, -3.186], [-4.248, 4.501, -1.062], [-8.496, 4.501, -1.062], [-6.372, 2.953, -1.062], [-2.124, 2.953, -1.062], [-4.248, 0.047, 1.062], [-6.372, 1.5, 1.062], [-8.496, 0.047, 1.062], [-2.124, 1.5, 1.062], [-4.248, 4.501, 3.186], [-8.496, 4.501, 3.186], [-6.372, 2.953, 3.186], [-2.124, 2.953, 3.186], [-4.248, 0.047, 5.309], [-6.372, 1.5, 5.309], [-8.496, 0.047, 5.309], [-2.124, 1.5, 5.309], [-6.369, 2.98, 7.4], [-2.127, 2.984, 7.394], [0.001, 4.52, 7.441], [-4.249, 4.52, 7.46], [-2.134, 1.504, 9.475], [-6.358, 1.505, 9.489], [0.001, 0.091, 9.555], [-4.244, 0.069, 9.6], [0.004, 4.411, 11.576], [-2.174, 2.871, 11.62], [-6.306, 2.885, 11.63], [-4.239, 4.684, 11.85], [-0.007, 5.245, 13.889], [-2.873, 1.833, 13.966], [-5.612, 1.835, 13.986], [-5.652, 5.301, 14.122], [-2.852, 5.309, 14.101], [-8.504, 1.791, 14.068], [-1.414, 3.537, 15.367], [-7.098, 3.545, 15.346], [-4.248, 3.556, 15.436], [-2.814, 1.77, 16.683], [-5.702, 1.776, 16.682], [-8.497, 5.19, 16.761], [-8.496, 1.802, 16.796], [-5.682, 5.174, 16.902], [-2.831, 5.178, 16.873], [-4.244, 3.412, 18.142], [-7.088, 3.446, 18.171], [-1.432, 3.443, 18.153], [-2.839, 1.723, 19.53], [-5.661, 1.72, 19.5], [-8.512, 1.727, 19.515], [-2.838, 5.117, 19.592], [-5.671, 5.111, 19.623], [-8.51, 5.114, 19.609], [-4.251, 3.416, 20.958], [-7.083, 3.409, 20.941], [-1.424, 3.421, 20.969], [-2.842, 1.7, 22.306], [-5.667, 1.711, 22.287], [-8.494, 1.716, 22.273], [-2.849, 5.148, 22.323], [-5.678, 5.115, 22.413], [-8.49, 5.113, 22.426], [-4.221, 3.434, 23.723], [-7.079, 3.43, 23.788], [-1.469, 3.422, 23.699]]}}, {"contact_face": "(001)", "contact_strains_percent": [6.6, 0.6], "area_angstrom2": 51.0, "formula": "As14Cu12Ga30In24P12", "electron_barrier_eV": -0.07, "hole_barrier_eV": 0.82, "interface_energy_J_per_m2": 0.61, "k_mesh": [4, 4, 1], "largest_force_eV_per_angstrom": 0.071, "relaxation_settled": true, "thickest_mixed_layer_angstrom": 0.5, "contact_atoms": 42, "contact_atoms_over_3.6_angstrom_from_the_semiconductors": 30, "structure_from_the_learned_potential": {"lattice_angstrom": [[0.0, 6.001, 0.0], [-8.496, 0.0, 0.0], [2.116, 1.642, 40.618]], "species": ["Ga", "Ga", "Ga", "Ga", "Ga", "Ga", "Cu", "Cu", "Cu", "Cu", "Cu", "Cu", "Ga", "Ga", "Ga", "Ga", "Ga", "Ga", "As", "As", "In", "In", "In", "In", "P", "P", "As", "As", "In", "In", "In", "In", "P", "P", "As", "As", "In", "In", "In", "P", "In", "P", "As", "As", "In", "In", "In", "P", "In", "P", "As", "As", "In", "In", "In", "P", "In", "P", "As", "In", "In", "As", "P", "In", "P", "In", "Ga", "Ga", "As", "As", "Ga", "Ga", "Ga", "Ga", "Ga", "Ga", "Ga", "Ga", "Ga", "Ga", "Cu", "Cu", "Cu", "Cu", "Cu", "Cu", "Ga", "Ga", "Ga", "Ga", "Ga", "Ga"], "cartesian_positions_angstrom": [[-2.106, 1.994, -19.476], [-4.892, 4.964, -19.354], [-7.82, 4.965, -19.351], [-2.106, 4.971, -19.318], [-7.673, 1.994, -19.347], [-5.04, 1.994, -19.348], [-3.552, 0.618, -17.87], [-0.665, 0.62, -17.866], [-3.527, 3.34, -17.82], [-0.689, 3.338, -17.815], [-6.358, 3.632, -17.728], [-6.357, 0.3, -17.725], [-2.11, 5.001, -16.548], [-4.994, 1.945, -16.222], [-7.72, 1.939, -16.214], [-4.778, 5.011, -16.192], [-7.94, 5.01, -16.192], [-2.114, 1.828, -16.128], [-4.317, 4.496, -13.812], [-8.392, 4.499, -13.809], [-6.357, 2.756, -13.792], [-2.105, 2.97, -13.761], [-4.237, 0.068, -11.691], [0.015, 0.071, -11.688], [-2.11, 1.51, -11.655], [-6.358, 1.474, -11.611], [-4.224, 4.5, -9.576], [-0.001, 4.5, -9.576], [-2.114, 2.945, -9.519], [-6.361, 2.978, -9.523], [-4.247, 0.046, -7.432], [0.006, 0.046, -7.432], [-6.367, 1.498, -7.431], [-2.12, 1.488, -7.421], [-4.248, 4.501, -5.309], [-8.496, 4.501, -5.309], [-6.372, 2.953, -5.309], [-2.124, 2.953, -5.309], [-4.248, 0.047, -3.186], [-6.372, 1.5, -3.186], [-8.496, 0.047, -3.186], [-2.124, 1.5, -3.186], [-4.248, 4.501, -1.062], [-8.496, 4.501, -1.062], [-6.372, 2.953, -1.062], [-2.124, 2.953, -1.062], [-4.248, 0.047, 1.062], [-6.372, 1.5, 1.062], [-8.496, 0.047, 1.062], [-2.124, 1.5, 1.062], [-4.248, 4.501, 3.186], [-8.496, 4.501, 3.186], [-6.372, 2.953, 3.186], [-2.124, 2.953, 3.186], [-4.248, 0.047, 5.309], [-6.372, 1.5, 5.309], [-8.496, 0.047, 5.309], [-2.124, 1.5, 5.309], [-0.004, 4.454, 7.377], [-2.138, 2.956, 7.412], [-6.367, 2.956, 7.412], [-4.251, 4.528, 7.516], [-6.447, 1.483, 9.52], [-0.008, 5.891, 9.532], [-2.061, 1.488, 9.524], [-4.254, 0.111, 9.636], [-6.964, 2.439, 11.62], [-1.56, 2.454, 11.626], [-0.003, 4.378, 11.765], [-4.253, 5.371, 12.166], [-0.002, 0.634, 13.023], [-2.738, 0.994, 13.288], [-5.746, 1.017, 13.29], [-4.238, 3.251, 13.454], [-5.777, 3.6, 15.564], [-2.705, 3.599, 15.562], [-8.488, 3.607, 15.685], [-8.487, 0.627, 15.502], [-5.597, 0.621, 15.724], [-2.89, 0.622, 15.725], [-4.244, 2.251, 17.251], [-1.401, 1.999, 17.241], [-7.086, 2.0, 17.243], [-4.244, 4.998, 17.214], [-1.398, 5.238, 17.205], [-7.088, 5.239, 17.207], [-5.729, 3.632, 18.765], [-2.761, 3.632, 18.764], [-8.493, 3.626, 18.65], [-5.599, 0.616, 18.778], [-2.89, 0.616, 18.775], [-8.494, 0.606, 18.849]]}, "structure_relaxed_in_r2scan": {"lattice_angstrom": [[0.0, 6.001, 0.0], [-8.496, 0.0, 0.0], [2.109, 1.639, 40.587]], "species": ["Ga", "Ga", "Ga", "Ga", "Ga", "Ga", "Cu", "Cu", "Cu", "Cu", "Cu", "Cu", "Ga", "Ga", "Ga", "Ga", "Ga", "Ga", "As", "As", "In", "In", "In", "In", "P", "P", "As", "As", "In", "In", "In", "In", "P", "P", "As", "As", "In", "In", "In", "P", "In", "P", "As", "As", "In", "In", "In", "P", "In", "P", "As", "As", "In", "In", "In", "P", "In", "P", "As", "In", "In", "As", "P", "In", "P", "In", "Ga", "Ga", "As", "As", "Ga", "Ga", "Ga", "Ga", "Ga", "Ga", "Ga", "Ga", "Ga", "Ga", "Cu", "Cu", "Cu", "Cu", "Cu", "Cu", "Ga", "Ga", "Ga", "Ga", "Ga", "Ga"], "cartesian_positions_angstrom": [[-2.109, 1.998, -19.441], [-4.906, 4.946, -19.321], [-7.808, 4.948, -19.321], [-2.108, 4.948, -19.319], [-7.692, 1.998, -19.355], [-5.02, 1.999, -19.354], [-3.552, 0.581, -17.881], [-0.665, 0.583, -17.88], [-3.535, 3.358, -17.806], [-0.679, 3.356, -17.804], [-6.358, 3.583, -17.721], [-6.357, 0.362, -17.766], [-2.108, 4.99, -16.508], [-4.992, 1.928, -16.209], [-7.721, 1.923, -16.203], [-4.815, 5.033, -16.229], [-7.9, 5.034, -16.228], [-2.111, 1.807, -16.16], [-4.323, 4.503, -13.838], [-8.396, 4.506, -13.838], [-6.361, 2.746, -13.781], [-2.11, 2.971, -13.791], [-4.238, 0.073, -11.717], [0.012, 0.075, -11.715], [-2.114, 1.52, -11.668], [-6.361, 1.474, -11.584], [-4.223, 4.509, -9.585], [-0.009, 4.508, -9.585], [-2.116, 2.943, -9.533], [-6.364, 2.991, -9.522], [-4.245, 0.043, -7.446], [0.005, 0.042, -7.446], [-6.368, 1.501, -7.424], [-2.12, 1.492, -7.417], [-4.248, 4.501, -5.309], [-8.496, 4.501, -5.309], [-6.372, 2.953, -5.309], [-2.124, 2.953, -5.309], [-4.248, 0.047, -3.186], [-6.372, 1.5, -3.186], [-8.496, 0.047, -3.186], [-2.124, 1.5, -3.186], [-4.248, 4.501, -1.062], [-8.496, 4.501, -1.062], [-6.372, 2.953, -1.062], [-2.124, 2.953, -1.062], [-4.248, 0.047, 1.062], [-6.372, 1.5, 1.062], [-8.496, 0.047, 1.062], [-2.124, 1.5, 1.062], [-4.248, 4.501, 3.186], [-8.496, 4.501, 3.186], [-6.372, 2.953, 3.186], [-2.124, 2.953, 3.186], [-4.248, 0.047, 5.309], [-6.372, 1.5, 5.309], [-8.496, 0.047, 5.309], [-2.124, 1.5, 5.309], [-0.002, 4.455, 7.367], [-2.132, 2.956, 7.422], [-6.368, 2.956, 7.423], [-4.25, 4.527, 7.499], [-6.457, 1.488, 9.511], [-0.003, 5.889, 9.532], [-2.043, 1.49, 9.511], [-4.249, 0.14, 9.606], [-6.956, 2.439, 11.643], [-1.545, 2.442, 11.642], [-0.001, 4.396, 11.778], [-4.248, 5.334, 12.122], [-0.0, 0.646, 13.064], [-2.817, 1.016, 13.264], [-5.674, 1.022, 13.263], [-4.24, 3.268, 13.461], [-5.71, 3.627, 15.673], [-2.779, 3.626, 15.671], [-8.49, 3.597, 15.556], [-8.492, 0.628, 15.608], [-5.648, 0.614, 15.71], [-2.844, 0.615, 15.712], [-4.245, 2.172, 17.276], [-1.411, 2.033, 17.253], [-7.079, 2.031, 17.254], [-4.244, 5.08, 17.248], [-1.402, 5.196, 17.225], [-7.088, 5.198, 17.226], [-5.708, 3.628, 18.753], [-2.781, 3.628, 18.754], [-8.492, 3.618, 18.643], [-5.613, 0.619, 18.78], [-2.875, 0.62, 18.781], [-8.493, 0.607, 18.829]]}}, {"contact_face": "(001)", "contact_strains_percent": [6.7, 0.5], "area_angstrom2": 102.0, "formula": "As28Cu24Ga56In52P24", "electron_barrier_eV": 0.03, "hole_barrier_eV": 0.72, "interface_energy_J_per_m2": 0.63, "rough_electron_barriers_at_the_semiconductors_upper_and_lower_faces_from_the_field_in_its_middle_eV": [-0.12, 0.18], "k_mesh": [4, 2, 1], "largest_force_eV_per_angstrom": 0.052, "relaxation_settled": true, "thickest_mixed_layer_angstrom": 0.0, "contact_atoms": 80, "contact_atoms_over_3.6_angstrom_from_the_semiconductors": 60, "structure_from_the_learned_potential": {"lattice_angstrom": [[8.496, 0.0, 0.0], [0.0, 12.002, 0.0], [-4.272, -3.087, 40.903]], "species": ["Ga", "Ga", "Ga", "Ga", "Ga", "Ga", "Ga", "Ga", "Ga", "Ga", "Ga", "Ga", "Ga", "Ga", "Ga", "Ga", "Ga", "Ga", "Ga", "Ga", "As", "As", "As", "As", "In", "In", "In", "In", "In", "In", "In", "In", "P", "P", "P", "P", "As", "As", "As", "As", "In", "In", "In", "In", "In", "In", "In", "In", "P", "P", "P", "P", "As", "As", "As", "As", "In", "In", "In", "In", "In", "P", "In", "P", "In", "P", "In", "P", "As", "As", "As", "As", "In", "In", "In", "In", "In", "P", "In", "P", "In", "P", "In", "P", "As", "As", "As", "As", "In", "In", "In", "In", "In", "P", "In", "P", "In", "P", "In", "P", "In", "In", "In", "In", "As", "As", "As", "As", "P", "P", "P", "P", "In", "In", "In", "In", "In", "In", "In", "In", "As", "As", "As", "As", "Ga", "Ga", "Ga", "Ga", "Ga", "Ga", "Ga", "Ga", "Ga", "Ga", "Ga", "Ga", "Cu", "Cu", "Cu", "Cu", "Cu", "Cu", "Cu", "Cu", "Cu", "Cu", "Cu", "Cu", "Ga", "Ga", "Ga", "Ga", "Ga", "Ga", "Ga", "Ga", "Ga", "Ga", "Ga", "Ga", "Ga", "Ga", "Ga", "Ga", "Ga", "Ga", "Ga", "Ga", "Ga", "Ga", "Ga", "Ga", "Cu", "Cu", "Cu", "Cu", "Cu", "Cu", "Cu", "Cu", "Cu", "Cu", "Cu", "Cu"], "cartesian_positions_angstrom": [[5.362, 6.405, -18.09], [1.114, 6.405, -18.09], [3.154, 0.406, -18.094], [7.402, 0.406, -18.094], [1.266, 2.477, -17.96], [5.514, 2.478, -17.96], [2.995, 8.48, -17.961], [7.243, 8.48, -17.961], [0.849, 10.36, -17.889], [7.66, 4.355, -17.891], [5.097, 10.359, -17.889], [3.412, 4.354, -17.891], [2.132, 1.28, -15.875], [6.38, 1.28, -15.875], [6.385, 7.287, -15.871], [2.138, 7.286, -15.871], [0.191, 11.76, -15.825], [4.439, 11.76, -15.825], [8.32, 5.757, -15.83], [4.072, 5.757, -15.83], [0.264, 4.486, -13.815], [8.256, 10.487, -13.812], [4.008, 10.487, -13.812], [4.512, 4.486, -13.815], [6.648, 2.899, -13.821], [6.118, 8.901, -13.816], [1.87, 8.901, -13.816], [2.4, 2.899, -13.821], [8.509, 6.06, -11.698], [8.501, 0.06, -11.695], [4.261, 6.06, -11.698], [4.253, 0.06, -11.694], [6.376, 7.511, -11.655], [2.128, 7.511, -11.654], [6.389, 1.512, -11.655], [2.141, 1.512, -11.655], [8.488, 4.503, -9.57], [4.24, 4.504, -9.57], [0.024, 10.503, -9.568], [4.272, 10.504, -9.568], [2.145, 8.956, -9.537], [6.364, 2.956, -9.537], [6.393, 8.956, -9.537], [2.117, 2.956, -9.537], [8.498, 6.047, -7.437], [4.251, 6.047, -7.437], [8.498, 0.046, -7.437], [4.25, 0.046, -7.437], [2.129, 7.496, -7.424], [6.377, 7.496, -7.424], [6.374, 1.495, -7.425], [2.126, 1.495, -7.424], [0.0, 10.502, -5.309], [0.0, 4.501, -5.309], [4.248, 10.502, -5.309], [4.248, 4.501, -5.309], [6.372, 8.954, -5.309], [6.372, 2.953, -5.309], [2.124, 8.954, -5.309], [2.124, 2.953, -5.309], [0.0, 0.047, -3.186], [6.372, 7.501, -3.186], [0.0, 6.048, -3.186], [6.372, 1.5, -3.186], [4.248, 0.047, -3.186], [2.124, 7.501, -3.186], [4.248, 6.048, -3.186], [2.124, 1.5, -3.186], [0.0, 10.502, -1.062], [0.0, 4.501, -1.062], [4.248, 10.502, -1.062], [4.248, 4.501, -1.062], [6.372, 8.954, -1.062], [6.372, 2.953, -1.062], [2.124, 8.954, -1.062], [2.124, 2.953, -1.062], [0.0, 0.047, 1.062], [6.372, 7.501, 1.062], [0.0, 6.048, 1.062], [6.372, 1.5, 1.062], [4.248, 0.047, 1.062], [2.124, 7.501, 1.062], [4.248, 6.048, 1.062], [2.124, 1.5, 1.062], [0.0, 10.502, 3.186], [0.0, 4.501, 3.186], [4.248, 10.502, 3.186], [4.248, 4.501, 3.186], [6.372, 8.954, 3.186], [6.372, 2.953, 3.186], [2.124, 8.954, 3.186], [2.124, 2.953, 3.186], [0.0, 0.047, 5.309], [6.372, 7.501, 5.309], [0.0, 6.048, 5.309], [6.372, 1.5, 5.309], [4.248, 0.047, 5.309], [2.124, 7.501, 5.309], [4.248, 6.048, 5.309], [2.124, 1.5, 5.309], [2.119, 8.966, 7.408], [6.367, 8.966, 7.408], [6.368, 2.963, 7.41], [2.121, 2.963, 7.41], [0.0, 4.503, 7.453], [4.248, 4.503, 7.453], [4.242, 10.505, 7.454], [8.49, 10.505, 7.454], [2.137, 7.502, 9.532], [6.385, 7.502, 9.532], [6.341, 1.501, 9.535], [2.093, 1.501, 9.535], [0.005, 6.068, 9.562], [4.253, 6.068, 9.562], [4.223, 0.067, 9.564], [8.47, 0.067, 9.564], [6.319, 8.873, 11.681], [2.072, 8.873, 11.681], [6.408, 2.874, 11.683], [2.16, 2.874, 11.683], [8.475, 4.512, 11.705], [4.227, 4.513, 11.705], [0.006, 10.514, 11.708], [4.254, 10.514, 11.708], [1.512, 7.358, 13.932], [5.76, 7.358, 13.932], [2.702, 1.353, 13.934], [6.95, 1.353, 13.934], [3.813, 5.403, 13.99], [8.061, 5.403, 13.99], [0.415, 11.403, 13.996], [4.663, 11.403, 13.996], [7.363, 9.342, 14.472], [3.114, 9.342, 14.472], [5.353, 3.338, 14.473], [1.106, 3.338, 14.473], [6.019, 5.483, 15.542], [1.771, 5.483, 15.542], [2.458, 11.485, 15.553], [6.706, 11.485, 15.553], [3.733, 7.257, 15.655], [7.981, 7.257, 15.655], [4.734, 1.254, 15.66], [0.486, 1.254, 15.66], [5.211, 9.385, 15.781], [0.963, 9.384, 15.781], [7.505, 3.384, 15.78], [3.257, 3.384, 15.781], [5.384, 3.445, 17.252], [1.136, 3.445, 17.252], [3.08, 9.443, 17.252], [7.328, 9.443, 17.252], [1.426, 7.333, 17.244], [5.674, 7.333, 17.244], [2.792, 1.337, 17.249], [7.04, 1.338, 17.25], [7.797, 5.392, 17.361], [3.549, 5.392, 17.361], [4.917, 11.389, 17.363], [0.669, 11.389, 17.363], [1.09, 3.324, 19.752], [5.338, 3.324, 19.752], [2.917, 5.329, 19.781], [0.792, 7.326, 19.697], [7.165, 5.329, 19.781], [5.04, 7.326, 19.697], [3.134, 9.321, 19.751], [1.309, 11.329, 19.781], [7.382, 9.321, 19.751], [5.557, 11.329, 19.781], [3.432, 1.328, 19.699], [7.679, 1.328, 19.699], [0.722, 5.379, 21.3], [4.97, 5.378, 21.3], [2.812, 7.323, 21.307], [0.978, 9.303, 21.277], [7.06, 7.323, 21.307], [5.226, 9.303, 21.277], [3.501, 11.379, 21.296], [1.404, 1.322, 21.305], [7.749, 11.379, 21.296], [5.652, 1.322, 21.305], [3.241, 3.303, 21.279], [7.489, 3.303, 21.279]]}, "structure_relaxed_in_r2scan": {"lattice_angstrom": [[8.496, 0.0, 0.0], [0.0, 12.002, 0.0], [-4.271, -3.104, 40.908]], "species": ["Ga", "Ga", "Ga", "Ga", "Ga", "Ga", "Ga", "Ga", "Ga", "Ga", "Ga", "Ga", "Ga", "Ga", "Ga", "Ga", "Ga", "Ga", "Ga", "Ga", "As", "As", "As", "As", "In", "In", "In", "In", "In", "In", "In", "In", "P", "P", "P", "P", "As", "As", "As", "As", "In", "In", "In", "In", "In", "In", "In", "In", "P", "P", "P", "P", "As", "As", "As", "As", "In", "In", "In", "In", "In", "P", "In", "P", "In", "P", "In", "P", "As", "As", "As", "As", "In", "In", "In", "In", "In", "P", "In", "P", "In", "P", "In", "P", "As", "As", "As", "As", "In", "In", "In", "In", "In", "P", "In", "P", "In", "P", "In", "P", "In", "In", "In", "In", "As", "As", "As", "As", "P", "P", "P", "P", "In", "In", "In", "In", "In", "In", "In", "In", "As", "As", "As", "As", "Ga", "Ga", "Ga", "Ga", "Ga", "Ga", "Ga", "Ga", "Ga", "Ga", "Ga", "Ga", "Cu", "Cu", "Cu", "Cu", "Cu", "Cu", "Cu", "Cu", "Cu", "Cu", "Cu", "Cu", "Ga", "Ga", "Ga", "Ga", "Ga", "Ga", "Ga", "Ga", "Ga", "Ga", "Ga", "Ga", "Ga", "Ga", "Ga", "Ga", "Ga", "Ga", "Ga", "Ga", "Ga", "Ga", "Ga", "Ga", "Cu", "Cu", "Cu", "Cu", "Cu", "Cu", "Cu", "Cu", "Cu", "Cu", "Cu", "Cu"], "cartesian_positions_angstrom": [[5.375, 6.416, -18.128], [1.128, 6.416, -18.128], [3.139, 0.417, -18.13], [7.387, 0.417, -18.13], [1.343, 2.548, -17.97], [5.591, 2.548, -17.97], [2.923, 8.55, -17.97], [7.171, 8.55, -17.97], [0.794, 10.378, -17.913], [7.718, 4.374, -17.912], [5.042, 10.378, -17.913], [3.47, 4.374, -17.912], [2.123, 1.296, -15.904], [6.37, 1.296, -15.904], [6.391, 7.3, -15.903], [2.143, 7.3, -15.902], [0.155, 11.768, -15.838], [4.403, 11.768, -15.838], [8.357, 5.768, -15.839], [4.109, 5.768, -15.839], [0.244, 4.465, -13.817], [8.27, 10.466, -13.816], [4.022, 10.466, -13.816], [4.492, 4.465, -13.817], [6.629, 2.879, -13.804], [6.133, 8.88, -13.802], [1.885, 8.88, -13.802], [2.381, 2.879, -13.804], [8.512, 6.042, -11.698], [8.495, 0.042, -11.697], [4.264, 6.042, -11.698], [4.247, 0.042, -11.697], [6.378, 7.492, -11.646], [2.13, 7.492, -11.646], [6.381, 1.491, -11.646], [2.133, 1.491, -11.647], [8.487, 4.491, -9.566], [4.239, 4.491, -9.566], [0.02, 10.492, -9.565], [4.268, 10.492, -9.565], [2.143, 8.947, -9.536], [6.364, 2.947, -9.537], [6.39, 8.947, -9.536], [2.117, 2.947, -9.537], [8.498, 6.042, -7.443], [4.25, 6.042, -7.443], [8.5, 0.041, -7.443], [4.252, 0.042, -7.443], [2.127, 7.492, -7.417], [6.375, 7.492, -7.418], [6.375, 1.492, -7.418], [2.127, 1.492, -7.418], [0.0, 10.502, -5.309], [0.0, 4.501, -5.309], [4.248, 10.502, -5.309], [4.248, 4.501, -5.309], [6.372, 8.954, -5.309], [6.372, 2.953, -5.309], [2.124, 8.954, -5.309], [2.124, 2.953, -5.309], [0.0, 0.047, -3.186], [6.372, 7.501, -3.186], [0.0, 6.048, -3.186], [6.372, 1.5, -3.186], [4.248, 0.047, -3.186], [2.124, 7.501, -3.186], [4.248, 6.048, -3.186], [2.124, 1.5, -3.186], [0.0, 10.502, -1.062], [0.0, 4.501, -1.062], [4.248, 10.502, -1.062], [4.248, 4.501, -1.062], [6.372, 8.954, -1.062], [6.372, 2.953, -1.062], [2.124, 8.954, -1.062], [2.124, 2.953, -1.062], [0.0, 0.047, 1.062], [6.372, 7.501, 1.062], [0.0, 6.048, 1.062], [6.372, 1.5, 1.062], [4.248, 0.047, 1.062], [2.124, 7.501, 1.062], [4.248, 6.048, 1.062], [2.124, 1.5, 1.062], [0.0, 10.502, 3.186], [0.0, 4.501, 3.186], [4.248, 10.502, 3.186], [4.248, 4.501, 3.186], [6.372, 8.954, 3.186], [6.372, 2.953, 3.186], [2.124, 8.954, 3.186], [2.124, 2.953, 3.186], [0.0, 0.047, 5.309], [6.372, 7.501, 5.309], [0.0, 6.048, 5.309], [6.372, 1.5, 5.309], [4.248, 0.047, 5.309], [2.124, 7.501, 5.309], [4.248, 6.048, 5.309], [2.124, 1.5, 5.309], [2.115, 8.962, 7.417], [6.363, 8.962, 7.417], [6.374, 2.961, 7.417], [2.126, 2.961, 7.417], [0.003, 4.503, 7.446], [4.251, 4.504, 7.446], [4.238, 10.504, 7.446], [8.486, 10.504, 7.446], [2.135, 7.492, 9.524], [6.382, 7.492, 9.524], [6.347, 1.491, 9.524], [2.099, 1.491, 9.524], [0.005, 6.054, 9.574], [4.253, 6.054, 9.574], [4.229, 0.053, 9.574], [8.477, 0.053, 9.574], [6.334, 8.851, 11.692], [2.086, 8.851, 11.692], [6.391, 2.848, 11.693], [2.143, 2.848, 11.693], [8.457, 4.497, 11.721], [4.209, 4.497, 11.721], [0.02, 10.499, 11.722], [4.268, 10.5, 11.722], [1.616, 7.365, 13.938], [5.864, 7.365, 13.938], [2.605, 1.363, 13.941], [6.853, 1.363, 13.941], [3.9, 5.453, 13.993], [8.148, 5.453, 13.993], [0.325, 11.453, 13.995], [4.573, 11.452, 13.996], [7.389, 9.371, 14.566], [3.142, 9.371, 14.566], [5.327, 3.369, 14.568], [1.079, 3.369, 14.568], [6.087, 5.517, 15.534], [1.839, 5.517, 15.534], [2.385, 11.518, 15.538], [6.633, 11.518, 15.538], [3.792, 7.262, 15.651], [8.04, 7.262, 15.651], [4.677, 1.261, 15.652], [0.429, 1.261, 15.652], [5.258, 9.364, 15.801], [1.01, 9.364, 15.801], [7.459, 3.363, 15.802], [3.211, 3.363, 15.802], [5.347, 3.414, 17.27], [1.099, 3.414, 17.271], [3.121, 9.413, 17.27], [7.369, 9.413, 17.27], [1.454, 7.333, 17.257], [5.702, 7.333, 17.257], [2.765, 1.334, 17.258], [7.013, 1.334, 17.258], [7.838, 5.386, 17.341], [3.59, 5.386, 17.341], [4.877, 11.386, 17.341], [0.629, 11.386, 17.341], [1.083, 3.359, 19.774], [5.331, 3.359, 19.774], [2.878, 5.332, 19.778], [0.71, 7.335, 19.696], [7.126, 5.332, 19.778], [4.958, 7.335, 19.696], [3.138, 9.36, 19.773], [1.343, 11.333, 19.777], [7.386, 9.36, 19.773], [5.591, 11.333, 19.777], [3.509, 1.336, 19.696], [7.757, 1.336, 19.696], [0.66, 5.385, 21.307], [4.908, 5.384, 21.307], [2.72, 7.33, 21.294], [0.981, 9.317, 21.27], [6.968, 7.33, 21.294], [5.229, 9.317, 21.27], [3.562, 11.386, 21.305], [1.497, 1.329, 21.294], [7.81, 11.386, 21.305], [5.745, 1.329, 21.295], [3.239, 3.317, 21.272], [7.487, 3.317, 21.272]]}}], "notes_on_the_results": {"notes": ["in cell 1 the two interfaces together are rich in the semiconductor's anions, as the search could choose among a face's endings and add atoms; a real contact with fewer to draw on could have another barrier", "at electron barriers under 0.10 eV the Fermi level is inside r²SCAN's own conduction band, whose electrons may hold the barrier up", "in 1 of its 4 cells the two crystals have mixed, so the interface isn't abrupt: the barrier there is that of the mixed layer found, and not of the contact's own crystal and face, and the interface energy includes the heat of that reaction, as far as this thin cell and short search let it go", "the search could add or remove atoms at the chemical potentials given, as if from a reservoir, and the interface energy includes what that gained; had the two crystals been their only source, with pure elements left over or the alloy's proportions shifted, the same cells would give 0.73 J/m², or less if those elements reacted in turn"]}, "run_times": ["structure search with the learned potential PET-MAD, 6 runs (90 to 184 atoms): 389 to 827 s each on 16 vCPUs (AMD EPYC, Intel Xeon).", "r²SCAN relaxation in our DFT code, 3 runs (92 to 149 atoms): 87 to 218 s each on 16 vCPUs (AMD EPYC, Intel Xeon).", "r²SCAN single point in our DFT code (149 atoms): 1,228 s on 16 vCPUs (Intel Xeon).", "r²SCAN single point in our DFT code, 2 runs (92 to 95 atoms): 113 to 167 s each on 16 vCPUs (AMD EPYC, Intel Xeon).", "r²SCAN relaxation in our DFT code (184 atoms): 153 s on 60 vCPUs (Intel Xeon).", "r²SCAN single point in our DFT code (184 atoms): 131 s on 60 vCPUs (AMD EPYC)."]}